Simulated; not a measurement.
{"formula": "La2Ir4Ge3P", "space_group": "P-4m2", "property": "optical response and colour of a metal", "method": {"name": "r²SCAN", "program": "dft", "known_error": "In our tests on 21 metals, its reflectance near 633 nm missed the measured one by 4 percentage points in the median, but by 19 to 28 in copper, TiN and AuAl₂, and in an earlier test by 38 in VN."}, "notes": ["The spectrum is that of independent particles, without local fields or spin–orbit coupling. The free electrons' damping isn't calculated, but taken as 0.1 eV. The transitions between bands are smeared by 0.1 eV, and their lifetimes, which would smooth peaks and dips, are left out.", "A reflectance is a flat surface's at normal incidence, and the colour is that of its mirror reflection in daylight. They and ε are means over polarisations. The film is free-standing and has that mean ε, and the sunlight is AM1.5G. The sphere is far smaller than the wavelength, and a value for a range is a mean over photon energy. The dip is the lowest clear local minimum from 390 to 750 nm, and its place is only rough.", "r²SCAN misplaces the f levels of La, so the transitions from or to them are unreliable.", "The lowest plasmon is taken as the first energy at which ε₁ rises through zero with an ε₂ under 2, or under 5 if that zero is sharp. The strongest peak of energy loss can lie far higher. Over 8 eV ε₁ often grazes zero, so the plasmon can be many eV wide, and another zero could have counted. Its energy hasn't been tested against measurement."], "values": {"unscreened_plasma_energy_of_free_electrons_eV": 3.31, "least_unscreened_plasma_energy_over_polarisations_eV": 1.65, "polarisation_of_plasmon_and_onset": "across c", "lowest_plasmon_eV": 16.53, "interband_onset_eV": null, "reflectance_percent": {"450 nm": 42, "550 nm": 42, "633 nm": 49, "650 nm": 49}, "permittivity_at_633_nm": {"ε1": 1.0, "ε2": 16}, "dip_in_reflectance": {"wavelength_nm": 470, "reflectance_percent": 41}, "interband_ε2": {"0.5 eV": 51, "0.75 eV": 46, "1 eV": 32, "1.25 eV": 30, "1.5 eV": 21, "2 eV": 15, "3 eV": 13, "5 eV": 11}, "colour_CIELAB": {"L*": 72, "a*": 4, "b*": 1, "C*": 4}, "sunlight_absorbed_by_an_opaque_piece_percent": 47, "daylight_through_a_10_nm_film_percent": 33, "width_of_hyperbolic_range_eV": 0.0, "absorption_of_a_small_sphere_in_water_um2_per_um3": {"400 to 700 nm": 16, "700 to 1350 nm": 6.2}, "mean_interband_ε2_from_800_to_2500_nm": 34}, "structure": {"cell": {"a": 4.298, "c": 9.937}, "sites": [["La", "2g", 0, 0.5, 0.2608], ["Ir", "1a", 0, 0, 0], ["Ir", "1b", 0.5, 0.5, 0], ["Ir", "2g", 0, 0.5, 0.615], ["Ge", "1c", 0.5, 0.5, 0.5], ["Ge", "2g", 0, 0.5, 0.8681], ["P", "1d", 0, 0, 0.5]], "relaxed_in": "r²SCAN", "starting_structure": "a calculated one from the Alexandria database"}, "ground_state": {"method": "r²SCAN", "program": "dft", "energy_above_hull_meV_per_atom": 2, "magnetic_order": "none"}, "notes_on_the_results": {"notes": ["The free electrons' plasma energy is 3.31 eV (3.9 across c and 1.6 along c). The plasmon is given for light polarised across c, where the crystal conducts best. That polarisation's ε₁ first rises through zero at 1.15 eV, but with an ε₂ of 20 that is too damped to count as a plasmon. The lowest zero that is sharp, or has little loss, is the plasmon at 16.53 eV.", "Up to 8 eV, the mean ε₂ of the transitions between bands has local peaks of 53 at 0.5 eV and 11 at 4.9 eV. For light polarised across c, the ε₂ of the transitions between bands is already over 1 at 0.3 eV, the lowest energy that is looked at, so no onset is given. A clear window, in which it stays under 1 just above the plasmon, is looked for only where the plasmon lies under 5 eV.", "At 633 nm, depending on the polarisation, it reflects 50% across c and 47% along c, a contrast of 3 points.", "The absorption of a small sphere of it in water has no strong, clear peak between 0.5 and 5 eV, but rises to 41 μm² per μm³ by 5 eV. The sphere's plasmon needs ε₁ near −3.5 and a small ε₂.", "From 0.3 eV, the lowest energy that is looked at, to 1.15 eV, ε₁ is negative for one polarisation and positive for another, and that is the widest of several such stretches. But to count as hyperbolic it has to be larger in size than ε₂ in both, and no such range is 0.05 eV wide. Within that stretch it comes nearest at 0.32 eV, where ε is −58 + 87i across c and 30 + 46i along c."]}, "run_times": {"this_property": ["r²SCAN single point with independent-particle optics (10 atoms, 294 k-points, 147-point k-mesh for the optics, 169 bands, k·p interpolation between the k-points): 95 s on 4 vCPUs (AMD EPYC)."]}}